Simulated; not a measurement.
{"formula": "Sr3AgN", "space_group": "Pm-3m", "property": "electric field gradients and quadrupole couplings", "method": {"name": "r²SCAN+rVV10", "program": "dft", "known_error": "In our tests on 74 crystals, 83 quadrupole couplings of various elements lay typically 10% from the measured ones, and within 25% four times in five, though small ones can be far off."}, "notes": ["The gradients are for atoms at rest. Vzz is the tensor's principal value of largest size. A coupling is the size of eQVzz/h, for the isotope's tabulated quadrupole moment Q (Stone, IAEA, INDC(NDS)-0833, 2021)."], "structure": {"cell": {"a": 5.195}, "sites": [["Sr", "3c", 0, 0.5, 0.5], ["Ag", "1a", 0, 0, 0], ["N", "1b", 0.5, 0.5, 0.5]], "relaxed_in": "r²SCAN+rVV10", "starting_structure": "a calculated one from the Alexandria database"}, "values": {"sites": {"Sr": {"Vzz_1e21_V_per_m2": -21.8, "asymmetry": 0.0, "Vzz_axis": "along ⟨100⟩ (towards a neighbouring N)", "isotope": "87Sr", "quadrupole_coupling_size_MHz": 161, "highest_NQR_line_MHz": 26.8}, "Ag": {"Vzz_1e21_V_per_m2": 0.0}, "N": {"Vzz_1e21_V_per_m2": 0.0}}}, "ground_state": {"method": "r²SCAN+rVV10", "program": "dft", "energy_above_hull_meV_per_atom": 80, "magnetic_order": "none"}, "notes_on_the_results": {"notes": ["Among the atoms of Sr, Vzz lies along 3 different directions."]}, "run_times": {"this_property": ["r²SCAN+rVV10 single point with electric field gradients, 2 runs (5 atoms): 8 s (1,372 k-points) and 15 s (2,916 k-points) on 4 vCPUs (AMD EPYC)."]}}